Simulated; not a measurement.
{"formula": "Ba2ScO3F", "space_group": "I4mm", "property": "point defect", "of": {"defect": "La on Ba's site", "site": ["Ba", "2a", 0, 0, 0.275]}, "method": {"name": "r²SCAN supercell at one k-point, searched from several starting structures in PBEsol, relaxed in VASP, given its energies by single points in our DFT code, corrected for its size, and set against HSE06's band edges", "program": "VASP 6.6.1 for the supercells' structures, with our DFT code for their energies, our DFT code for the band edges and the permittivity, and pydefect 0.10.1 for the correction", "known_error": "Twenty donors' levels were 0.15 eV from measured ones on average, but the seven deeper than 0.1 eV were 0.4 off and the worst 1.4; formation energies were 0.5 eV off for Schottky and Frenkel pairs, nearly all in halides, and a like calculation of neutral oxygen vacancies was 0.8 eV off. All those tests but the oxygen vacancies' had VASP's energies for the supercells, and not our DFT code's. The cells weren't relaxed again in our DFT code, which would usually change the energies only slightly."}, "notes": ["Where La has a partly filled d or f shell, its levels are less sure, since r²SCAN misplaces such a shell.", "The remaining notes are on the crystal's structure and ground state.", "The gap in r²SCAN is typically 20 to 30% too narrow, by our tests."], "caution": "Some of these results are doubtful; see the notes after them.", "structure": {"cell": {"a": 4.148, "c": 13.523}, "sites": [["Ba", "2a", 0, 0, 0], ["Ba", "2a", 0, 0, 0.275], ["Sc", "2a", 0, 0, 0.6258], ["O", "2a", 0, 0, 0.4764], ["O", "4b", 0, 0.5, 0.1447], ["F", "2a", 0, 0, 0.8036]], "relaxed_in": "r²SCAN", "starting_structure": "a calculated one from the Materials Project"}, "values": {"host_band_gap_eV": 5.04, "stable_charges": [1, 0], "further_charges_may_be_stable": true, "transition_levels": [{"charges": "+1/0", "above_valence_band_eV": null, "below_conduction_band_eV": null}], "formation_energy_with_fermi_level_at_valence_band_top_eV": {"+1": -3.18, "0": null, "-1": 6.61}, "formation_energy_with_fermi_level_in_mid_gap_eV": -0.67, "growth_for_these_energies": {"favours_the_defect": "most", "chemical_potentials_from_elements_at_0_K_eV": {"La": -0.74, "Ba": 0.0}, "in_equilibrium_with": ["elemental Ba", "solid Ba₃Sc₂O₅F₂ from Alexandria", "solid BaF₂ from the Materials Project", "solid BaLa₂Sc₂O₇ from the Materials Project"]}, "unpaired_electrons": {"+1": 0, "0": 1}}, "ground_state": {"method": "r²SCAN", "program": "our DFT code", "energy_above_hull_meV_per_atom": 0, "magnetic_order": "none"}, "notes_on_the_results": {"notes": ["Charges from +1 to −1 were calculated, in a supercell of 63 atoms whose images lie 11.1 Å apart. There, at one mean-value k-point, away from Γ, VASP relaxed 13 defect structures with PBEsol, and then, with r²SCAN, the best at each charge that the defect held. A relaxation stops, often at its first step in the second functional, once it is predicted to gain under 4 meV more in the first or 8 meV in the second, and that gain is counted. One that runs out of steps may have up to 50 meV left. The size correction (after Kumagai and Oba) uses a static permittivity of 12 to 21 by axis. Of two sites it is on the one that is lowest at a charge of +1, by 0.02 eV in PBEsol. Its other charges were started only there, and on another site its levels may differ.", "Aligned by the mean electrostatic potential, HSE06's valence-band top lies 0.72 eV below r²SCAN's, and its conduction-band bottom 0.35 eV above r²SCAN's, whose gap is 3.97 eV with the supercell's settings. Unless it is said below, a deep level stays put while those edges move, so its depth changes by that edge's shift.", "The formation energies and levels are from single points in our DFT code with r²SCAN, at the same k-point, on the structures that VASP relaxed: the perfect cell's and the defect's at charges of +1, 0 and −1, and also as the trapped electron distorts it. The elements' energies are our DFT code's too, as the chemical potentials are. The structures, the spins, the orbitals that decide which states count and the relaxation that follows a capture are VASP's. So are r²SCAN's own gap and band edges above.", "It isn't known whether the defect can turn negative.", "At a charge of +1, it has 5 O at 2.41 to 2.70 Å and 4 F at 2.97 Å, where Ba had 5 O at 2.72 Å and 4 F at 2.96 Å. At a charge of 0 the defect has the localised electron. 96% of its orbital is on one La. The La's 5 bonds to O, of 2.41 to 2.70 Å, lengthen by between 0.01 and 0.21 Å, and its 4 bonds to F, of 2.97 Å, lengthen by between 0.02 and 0.05 Å.", "The following capture's numbers are only for information, and aren't settled, since the energy of one of its two charges isn't. At a charge of 0 the defect can capture a hole from the valence-band top, which frees 4.22 eV. The atoms then move, by 2.6 amu^½ Å in mass-weighted distance, and give 1.12 eV to phonons, so the emission peaks at 3.10 eV. Of that relaxation, 0.43 eV is the correction for the cell's size, mostly for the ions' polarisation beyond it. The motion and its forces are only those within the cell. By the forces that set off that motion, the phonons' mean energy is 49 meV, and so the Huang–Rhys factor is 23. That makes the band 0.55 eV wide at half its height in the cold, and 0.64 eV at 300 K. The two states' parabolas cross 2.1 eV up, which is the classical barrier to capture without light. Any error in HSE06's gap passes into these energies.", "At a charge of 0 the electron settles on La, whose empty 4f levels r²SCAN puts too low, so that charge's energy and levels aren't settled.", "These numbers aren't settled, and are only for information. With the Fermi level at the valence-band top, the formation energy came out at 1.03 eV at a charge of 0. A localised carrier's energy is from an orbital of the distorted cell without it, and moves with its band edge from r²SCAN to HSE06. Counted from the valence-band top, the runs put the level (+1/0) at 4.22 eV.", "F₂ and O₂ are taken as no richer than at 1000 K and 1 bar, and all else is at 0 K. With the Fermi level less than 3.18 eV above the valence-band top its energy is below zero, so it would form until it had pushed the Fermi level back.", "Only the nearest neighbours are listed, so longer bonds may be left out. HSE06 often makes so wide a gap too narrow, by a few tenths of an eV or, in the widest, by over 2 eV, so levels may lie further from one edge or both than is given, and one just inside the true gap may be missed. The edges' error also passes into the formation energies of charged states, and of those with a shallow or localised carrier.", "Another form of this crystal is 4 meV per atom lower, so this one may be unstable to a distortion that this supercell can't hold.", "Since r²SCAN puts La's 4f levels too low, the charge of 0 may not be stable at all."]}, "run_times": {"this_property": ["Our DFT code, r²SCAN single point (7 atoms, 72 k-points): 5 s on 4 vCPUs (Intel Xeon).", "Our DFT code, HSE06 single point with band energies (7 atoms, 75 k-points, bands at 2 k-points): 17 s on 16 vCPUs (Intel Xeon).", "Our DFT code, r²SCAN single point with band energies (7 atoms, 147 k-points, bands at 4 k-points): 5 s on 4 vCPUs (Intel Xeon).", "Our DFT code, r²SCAN DFPT Γ-point phonons, permittivity and Born charges with their ground state (7 atoms, 72 k-points, further k-points of its own for the field's response): 31 s on 4 vCPUs (AMD EPYC).", "pydefect, finite-size charge corrections, 19 runs: 1 to 4 s each on 4 vCPUs (AMD EPYC), summing to 44 s.", "Our DFT code, r²SCAN single point, 5 runs (63 atoms, 1 k-point): from 21 s to 80 s (both of those: charged cell) on 4 vCPUs (Intel Xeon), summing to 4.0 min.", "Our DFT code, r²SCAN single point with band energies (7 atoms, 147 k-points, bands at 19 k-points): 9 s on 4 vCPUs (Intel Xeon).", "Its runs, timed or not, include those on the perfect crystal, and any on an element, but not those behind its hull of competing phases."]}}